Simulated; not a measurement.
{"formula": "Ga4NbO8", "space_group": "C2/m", "property": "band gap", "method": {"name": "HSE06, without phonons or spin–orbit coupling", "program": "dft", "known_error": "We have no test on such magnets, and in our tests on 44 magnetic insulators of 3d metals HSE06 missed the measured gap by 0.7 eV on average."}, "notes": ["Whether the gap is direct is judged in the zone of the magnetic cell, which is twice as large as the crystal's primitive cell and folds its bands.", "An atomic sphere holds only a third to three quarters of a 4d or 5d ion's spin.", "The remaining notes are on the crystal's structure and ground state.", "r²SCAN can choose the wrong magnetic order, or give one to a crystal that really has none."], "caution": "Some of these results are doubtful; see the notes after them.", "values": {"band_gap_eV": 1.47, "gap_type": "indirect", "least_direct_gap_eV": 1.79, "sizes_of_the_largest_moments_within_atomic_spheres_μB": {"Nb": 0.34}}, "structure": {"cell": {"a": 12.414, "b": 3.01, "c": 9.788, "beta": 125.25}, "sites": [["Ga", "4i", 0.2363, 0, 0.6282], ["Ga", "4i", 0.4603, 0, 0.2903], ["Nb", "2a", 0, 0, 0], ["O", "4i", 0.1057, 0, 0.6777], ["O", "4i", 0.1705, 0, 0.2242], ["O", "4i", 0.3551, 0, 0.5445], ["O", "4i", 0.4372, 0, 0.089]], "relaxed_in": "r²SCAN", "starting_structure": "a calculated one, made by putting other elements into a structure from the Materials Project or the Crystallography Open Database and relaxing it with the learned potential PET-OMat"}, "ground_state": {"method": "r²SCAN", "program": "dft", "energy_above_hull_meV_per_atom": 28, "band_gap_eV": 0.33, "magnetic_order": "antiferromagnetic"}, "notes_on_the_results": {"notes": ["HSE06 can hold up moments and open a false gap in a compound of a 4d or 5d metal that is really a metal, as many ruthenates and molybdates are."]}, "run_times": {"this_property": ["HSE06 single point with band energies (26 atoms, 24 k-points, bands at 2 k-points, spin-polarised): 7.5 min on 16 vCPUs (AMD EPYC)."]}}